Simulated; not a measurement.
{"formula": "CaBiIrO6", "space_group": "P-31c", "property": "relaxed structure and formation energy", "method": {"name": "r²SCAN", "program": "dft", "known_error": "On oxides and halides in our tests, it missed measured formation enthalpies by 0.07 eV per atom and volumes by 1% on average. Its competing phases and elements may have used one too. Put on one zero, their energies agreed within 0.13 meV per atom in nine of ten, but about one magnetic run in fifty ended in another state."}, "notes": ["A learned potential took the relaxation's first steps, and DFT finished it. No distortion of lower symmetry was looked for, except any that an order of spins or orbitals brings, so the crystal may be unstable against one.", "The values with spin–orbit coupling rest on a further run, with no atom moved and the spins started along c. All the others leave it out. In our tests on four compounds of Pb, formation energies lay 0.12 eV per atom below measured enthalpies on average without the coupling, and 0.03 below with it.", "The hull is built from a list of measured and predicted phases of these elements, in the same method. Most of those were relaxed by a learned potential and then loosely by DFT, which in a few left the potential's cell as it was.", "In our tests the cohesive energies of 22 transition metals missed by 0.4 eV per atom on average, and a compound carries its elements' errors in proportion.", "Without spin–orbit coupling, which lowers free atoms of Tl, Pb, Bi and Po, the cohesive energy is too high.", "The states at the Fermi level are averaged over about 0.1 eV.", "The formation energy is relative to fcc Ca, rhombohedral Bi, fcc Ir and O₂ molecules.", "Our list of phases has no other structure of this formula, so none was compared.", "Without a U, r²SCAN can turn an insulating oxide or halide with moments into a metal.", "The magnetic orders were compared without spin–orbit coupling, which is strong on Ir, and can change which is lowest.", "r²SCAN can give a metal moments that are too large, or that the real one lacks, and can choose the wrong order."], "caution": "Some of these results are doubtful; see the notes after them.", "values": {"formation_energy_eV_per_atom": -1.367, "energy_above_hull_meV_per_atom": 101, "cohesive_energy_eV_per_atom": 4.54, "band_gap_eV": 0.0, "states_at_fermi_level_per_eV_per_atom": 0.28, "unenhanced_sommerfeld_coefficient_mJ_per_K2_per_mol_of_atoms": 0.66, "density_g_per_cm3": 7.47, "volume_Å3_per_atom": 13.26, "magnetic_order": "antiferromagnetic", "kind_of_order_is_decided_in_this_method": true, "net_moment_μB_per_formula_unit": 0.0, "formation_energy_with_spin_orbit_eV_per_atom": -1.323, "band_gap_with_spin_orbit_eV": 0.0, "states_at_fermi_level_with_spin_orbit_per_eV_per_atom": 0.3, "dimensions_of_bonding": 3, "is_polar": false, "nearest_neighbours_Å": {"Ir–O": 1.92, "Ca–O": 2.28, "Bi–O": 2.3}, "neighbours": {"Ca": "6 O at 2.28 Å [CaO₆ octahedron, angles 73 to 99°]", "Bi": "6 O at 2.30 Å [BiO₆ octahedron, angles 83 to 97°]", "Ir": "6 O at 1.92 Å [IrO₆ octahedron]", "O": "1 Ir at 1.92 Å, 1 Ca at 2.28 Å and 1 Bi at 2.30 Å"}, "shortest_distances_of_other_pairs_Å": {"Ca–Ir": 3.2, "Ca–Bi": 3.91, "Bi–Ir": 3.91}, "lowest_mixture_of_other_formulas": [{"formula": "Ca2Ir2O7", "space_group": "Fd-3m", "share_of_atoms": 0.458, "formation_energy_eV_per_atom": -1.795, "structure_is_from": "Alexandria"}, {"formula": "Bi3IrO7", "space_group": "P-1", "share_of_atoms": 0.306, "formation_energy_eV_per_atom": -1.172, "structure_is_by_analogy": true}, {"formula": "Ca2Bi2O7", "space_group": "Imma", "share_of_atoms": 0.153, "formation_energy_eV_per_atom": -1.86, "structure_is_by_analogy": true}, {"formula": "O2", "space_group": "C2/m", "share_of_atoms": 0.083, "formation_energy_eV_per_atom": -0.028, "structure_is_from": "the Materials Project"}], "energy_above_that_mixture_meV_per_atom": 101}, "structure": {"cell": {"a": 5.536, "c": 8.996}, "sites": [["Ca", "2c", "1/3", "2/3", 0.25], ["Bi", "2b", 0, 0, 0], ["Ir", "2d", "2/3", "1/3", 0.25], ["O", "12i", 0.0494, 0.3801, 0.6293]], "relaxed_in": "r²SCAN", "before_relaxation": {"source": "a calculated one from the Alexandria database", "space_group": "P-31c", "cell": {"a": 5.599, "c": 9.182}, "sites": [["Ca", "2c", "1/3", "2/3", 0.25], ["Bi", "2b", 0, 0, 0], ["Ir", "2d", "2/3", "1/3", 0.25], ["O", "12i", 0.0487, 0.3816, 0.6303]]}}, "notes_on_the_results": {"notes": ["Through its 6 O, Ca shares edges with 3 Ir, and corners with 6 Bi. Through its 6 O, Bi shares corners with 6 Ca and 6 Ir. Through its 6 O, Ir shares edges with 3 Ca, and corners with 6 Bi.", "In its magnetic order, a distortion shifts atoms by up to 0.01 Å, which is averaged out in the structure that is given.", "It has no gap, as the valence and conduction bands overlap, by at least 0.22 eV.", "With spin–orbit coupling it has no gap, as the valence and conduction bands overlap by at least 0.08 eV. Without it there is none, as they overlap by at least 0.22 eV. The two overlaps come from different k-points, so a change in them needn't all be the coupling's."]}, "run_times": {"relaxation_and_ground_state": ["The learned potential PET-MAD, first guess at the structure, which DFT may not use (18 atoms): 15 s on 4 vCPUs (AMD EPYC).", "r²SCAN single point, 5 runs (18 atoms): from 13 s (48 k-points, spin-polarised) to 28 s (144 k-points, spin-polarised, light settings) on 4 vCPUs (AMD EPYC), summing to 91 s.", "r²SCAN single point, 10 runs (spin-polarised): from 9 s (18 atoms, 81 k-points, light settings) to 75 s (36 atoms, 300 k-points) on 16 vCPUs (AMD EPYC), summing to 3.8 min.", "r²SCAN relaxation, 2 runs (spin-polarised): 20 s (18 atoms, 245 k-points, 6 steps) and 38 s (36 atoms, 90 k-points, 5 steps) on 16 vCPUs (AMD EPYC).", "r²SCAN single point with band energies, 3 runs (36 atoms, 300 k-points, spin-polarised): from 51 s (bands at 40 k-points) to 2.1 min (bands at 174 k-points) on 16 vCPUs (AMD EPYC), summing to 4.3 min.", "r²SCAN single point with density of states (36 atoms, 54 k-points, 432-point k-mesh for the density of states, spin-polarised): 90 s on 16 vCPUs (AMD EPYC).", "r²SCAN+SOC single point with density of states (36 atoms, 54 k-points, 432-point k-mesh for the density of states): 29 min on 16 vCPUs (AMD EPYC).", "r²SCAN+SOC single point with band energies (36 atoms, 54 k-points, bands at 15 k-points): 15 min on 16 vCPUs (Intel Xeon).", "Together these used 15 vCPU-hours."]}}